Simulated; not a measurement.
{"formula": "CuSi2P3", "space_group": "Cc", "property": "quasiparticle band gap", "method": {"name": "G₀W₀ from r²SCAN with the DFT code's correction for the incomplete basis, without phonons or spin–orbit coupling, but for the values that name the coupling", "program": "The DFT code, with the basis correction from", "known_error": "In our tests on 40 compounds of Cu, G₀W₀ from r²SCAN with the basis correction and the self-energy's diagonal alone missed 26 measured band gaps by 0.3 eV on average (by 14% in the median) and by 0.8 at worst, and was too wide in 6 and too narrow in 20. It lay from 0.19 eV below to 0.78 eV above the 14 measured optical gaps, which excitons can lower, and differed from them by 7% in the median. Spin–orbit coupling was included in those tests."}, "notes": ["For the gap with spin–orbit coupling, each band edge is moved as the coupling moves it in r²SCAN.", "Coordinates of k are in the reciprocal axes of the conventional cell."], "values": {"band_gap_eV": 1.05, "gap_type": "direct, or nearly so", "valence_top_at": "zone-boundary point k = (0, 1, 0)", "conduction_bottom_at": "zone-boundary point k = (0, 1, 0)", "least_direct_gap_eV": 1.05, "numerical_error_eV": 0.25, "quasiparticle_weight_at_valence_top": 0.75, "quasiparticle_weight_at_conduction_bottom": 0.78, "gap_between_the_same_states_in_r²SCAN_eV": 0.52, "gap_between_the_same_states_with_bare_exchange_eV": 6.7, "band_gap_with_spin_orbit_eV": 1.05, "least_direct_gap_with_spin_orbit_eV": 1.05}, "structure": {"cell": {"a": 6.383, "b": 11.104, "c": 6.389, "beta": 109.06}, "sites": [["Cu", "4a", 0, 0.0859, 0], ["Si", "4a", 0.0054, 0.249, 0.497], ["Si", "4a", 0.4834, 0.0824, 0.4958], ["P", "4a", 0.1176, 0.0832, 0.3729], ["P", "4a", 0.1245, 0.2526, 0.8769], ["P", "4a", 0.1267, 0.4183, 0.374]], "relaxed_in": "r²SCAN", "starting_structure": "a calculated one from the Alexandria database"}, "ground_state": {"method": "r²SCAN", "program": "dft", "energy_above_hull_meV_per_atom": 0, "band_gap_eV": 0.52, "magnetic_order": "none"}, "notes_on_the_results": {"notes": ["Other k-points, in another valley or along a flat band, lie so near an edge in energy that whether the gap is direct is too close to tell. Taken at face value, the valence band is about as high at Γ as at the zone-boundary point k = (0, 1, 0).", "On 64 k-points, with the screening and the empty bands cut off at 100 eV, G₀W₀'s gap is an unconverged 0.73 eV between the final edge states. Extrapolating the mesh, from 27 and 64 points, changes that by +0.01 eV. The DFT code's own correction for the incomplete basis, taken from two further runs on that finer mesh, one without it and one with it and with the program's own choice of bands and screening cutoff, changes it by +0.30 eV. The numerical error is about ±0.25 eV, mostly from the basis. The basis's share of that error isn't measured for this crystal, but is taken as 40% of the correction, and at least 0.25 eV.", "The compact d levels of Cu converge very slowly with the basis in GW, so where they form a band edge, the gap rests on the DFT code's correction for that basis, and may be off by a few tenths of an eV.", "Spin–orbit coupling changes r²SCAN's gap by under 0.02 eV.", "As is usual, this G₀W₀ takes only the self-energy's diagonal, and linearises the quasiparticle equation. The weights Z are from the runs without the basis correction.", "The DFT code gives the quasiparticle levels and their correction for the basis, and our own scripts extrapolate them in k-points and interpolate them onto a denser mesh of k-points."]}, "run_times": {"this_property": ["G₀W₀@r²SCAN quasiparticle energies with their ground state (12 atoms, 3×3×3 k-mesh, 528 bands, 100 eV screening cutoff): 66 s on 4 vCPUs (AMD EPYC).", "G₀W₀@r²SCAN quasiparticle energies with their ground state (12 atoms, 4×4×4 k-mesh, 528 bands, 100 eV screening cutoff): 69 s on 16 vCPUs (AMD EPYC).", "r²SCAN single point with band energies, 2 runs (12 atoms, 5×5×5 k-mesh): 15 s (bands at 1 k-point) and 17 s (bands at 23 k-points) on 4 vCPUs (AMD EPYC).", "G₀W₀@r²SCAN quasiparticle energies without the basis correction, with their ground state (12 atoms, 4×4×4 k-mesh, 528 bands, 100 eV screening cutoff): 2.7 min on 4 vCPUs (Intel Xeon).", "G₀W₀@r²SCAN quasiparticle energies with the basis correction, with their ground state (12 atoms, 4×4×4 k-mesh, 313 bands, 100 eV screening cutoff): 2.3 min on 4 vCPUs (Intel Xeon).", "r²SCAN+SOC single point with band energies (12 atoms, 80 k-points, with a search for the band edges over many further k-points): 23 s on 16 vCPUs (AMD EPYC).", "Together these used 51 vCPU-minutes."]}}